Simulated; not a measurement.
{"material": "amorphous Si₉₃Ca₇ oxynitride with 18% N", "nominal_atomic_percent": {"Ca": 2.53, "N": 11.5, "O": 52.4, "Si": 33.57}, "how_its_cells_were_made": "The learned potential PET-MAD-S 1.6 cooled 6 melts of about 104 atoms (starting temperature 3700 to 4400 K) at 82 to 98 K/ps, with its pressure corrected to DFT's, to 45% of their starting temperature, and then to 300 K in a few ps. VASP, in r²SCAN+rVV10 without spin, then relaxed each glass's atoms and volume at 0 K. Springs kept the hot anions from pairing. So fast a quench leaves more disorder than a real glass has, and the composition may really crystallise or unmix.", "cell": "Number 1 of 6. One cell's values scatter about the glass's.", "atoms_in_the_cell": {"Ca": 3, "N": 12, "O": 53, "Si": 34}, "structure": {"method": "A learned potential's quench, last relaxed in r²SCAN+rVV10 by our DFT code.", "cubic_cell_side_angstrom": 11.049, "positions_angstrom": {"Ca": [[1.24, 0.63, 6.41], [10.49, 9.06, 0.43], [6.62, 2.29, 6.75]], "N": [[10.57, 5.23, 5.9], [8.17, 5.91, 8.7], [8.31, 1.34, 5.42], [10.96, 2.42, 5.03], [0.65, 1.04, 2.61], [5.12, 3.37, 5.33], [3.23, 0.12, 2.35], [0.37, 8.01, 5.09], [10.77, 2.76, 0.71], [8.43, 8.63, 9.48], [8.72, 9.37, 4.77], [2.13, 10.23, 4.72]], "O": [[8.08, 4.5, 6.69], [5.18, 0.62, 8.64], [4.95, 9.73, 6.98], [5.37, 2.98, 9.8], [9.62, 8.26, 7.12], [2.07, 6.94, 10.02], [4.02, 5.43, 0.08], [9.68, 4.24, 9.71], [3.27, 9.91, 9.24], [0.76, 9.01, 9.51], [1.49, 3.28, 6.98], [0.93, 2.9, 9.52], [5.92, 6.96, 0.92], [10.5, 6.96, 9.89], [7.54, 0.02, 10.06], [8.56, 6.97, 0.44], [4.31, 1.1, 0.08], [6.93, 7.86, 7.48], [7.68, 7.69, 2.83], [1.21, 0.34, 8.59], [4.39, 0.89, 4.8], [2.5, 2.53, 1.02], [3.85, 7.74, 5.96], [5.74, 9.29, 9.55], [0.97, 3.74, 2.8], [3.23, 2.16, 8.69], [9.2, 1.84, 2.9], [10.36, 10.52, 6.07], [2.67, 4.69, 8.98], [2.54, 2.44, 4.37], [1.5, 4.86, 0.4], [9.64, 1.57, 9.63], [9.5, 0.35, 0.84], [4.57, 2.42, 2.65], [1.42, 10.62, 0.26], [2.06, 5.9, 5.54], [2.58, 7.63, 3.65], [4.45, 5.78, 4.39], [4.71, 9.58, 4.22], [6.68, 4.72, 11.02], [7.25, 9.18, 0.77], [7.94, 10.31, 7.19], [5.71, 5.57, 6.89], [0.91, 7.0, 7.59], [7.65, 2.29, 0.17], [6.98, 5.33, 4.62], [0.95, 9.34, 2.47], [8.79, 6.81, 5.01], [9.99, 3.25, 7.51], [7.56, 3.27, 8.75], [5.63, 6.45, 9.32], [6.36, 8.07, 5.12], [8.92, 3.9, 4.29]], "Si": [[1.52, 8.82, 4.04], [6.88, 3.34, 10.23], [8.57, 5.17, 5.25], [8.81, 4.29, 8.22], [4.22, 2.44, 4.3], [9.26, 2.34, 4.45], [7.17, 9.52, 10.24], [1.73, 10.36, 9.63], [3.58, 10.73, 4.04], [1.06, 2.41, 3.74], [8.7, 10.83, 5.78], [5.58, 4.99, 5.3], [2.08, 3.27, 8.5], [2.59, 5.46, 10.4], [7.79, 7.96, 4.42], [10.12, 8.89, 5.68], [4.74, 10.09, 8.55], [10.27, 1.52, 1.77], [5.54, 5.87, 10.83], [4.45, 1.7, 9.62], [0.63, 6.49, 6.01], [8.87, 6.95, 9.85], [6.6, 6.35, 8.0], [3.25, 6.72, 4.84], [1.2, 3.5, 1.21], [5.01, 8.81, 5.61], [8.56, 1.05, 10.7], [0.82, 7.43, 9.11], [8.23, 8.79, 7.76], [10.49, 2.9, 10.07], [1.61, 10.81, 1.95], [3.72, 1.57, 1.55], [11.03, 3.65, 6.33], [7.32, 7.64, 1.3]]}}, "density": {"method": "The volume that VASP's r²SCAN+rVV10 gave after the learned potential's quench.", "known_error": "It was 4% from the measured density (root mean square) in 45 oxide glasses and dense films.", "g_per_cm3": 2.57}, "thermal_conductivity": {"method": "Calculated by the harmonic theory of Allen and Feldman, in r²SCAN+rVV10 without spin, by our plane-wave PAW DFT code. That relaxed the cell's atoms again at its volume, to 0.003 eV/Å, and found its force constants by perturbation theory, at 500 eV and Γ. They were interpolated to 4×4×4 wavevectors, with the long-ranged forces of the Born charges. A mode's diffusivity sums its couplings to the others by the heat flux, and we gave that sum's delta function a Gaussian's standard deviation of 1.5 meV, which is four spacings of the lower half of the modes. The modes have Bose–Einstein statistics, and the structure is frozen at every temperature. Anharmonicity, the long free paths of sound waves, any electrons' heat and a film's interfaces are left out.", "known_error": "It usually reads low, and it failed its check on films. For about 55 bulk oxide glasses at room temperature, it gave a median 0.8 of the measured value, and 0.65 to 1.1 for eight in ten. About a quarter of those were measured as diffusivities, which we multiplied by our own heat capacities. For 19 oxide and nitride films the median was 0.8 too, but that range was 0.5 to 1.6, and it predicted the changes between one laboratory's films no better than assuming none. In–Zn and In–Ga–Zn oxides read 0.45 to 0.75, and no oxide of Hf or Zr could be checked. Other temperatures are nearly unchecked, and the cold values can be much lower still, as Si₃N₄'s was at 100 K.", "at_300_k_w_per_m_k": 0.938, "along_x_y_and_z_at_300_k_w_per_m_k": [0.928, 0.899, 0.987], "by_temperature_w_per_m_k": {"100 K": 0.416, "150 K": 0.61, "200 K": 0.752, "250 K": 0.857, "300 K": 0.938, "400 K": 1.05, "500 K": 1.12, "600 K": 1.17}}, "dielectric_response": {"method": "Perturbation theory in r²SCAN+rVV10 by our DFT code, on a shifted 2×2×2 mesh, with the ions' part from the harmonic modes at Γ. One soft mode can dominate that part in a cell.", "known_error": "These weren't themselves checked against measurements. In 356 oxide cells both constants were a median 2% above those of a method in VASP, whose static constant erred by about 25% against measured oxides. That one was 1.6 to 1.8 times too high for five of nine films with much La or Zr, and only 0.4 to 0.6 of the four highest measured constants, those of Nb₂O₅, SrTa₂O₆, LaLuO₃ and a bismuth borate.", "electronic_dielectric_constant": 2.59, "static_dielectric_constant": 5.85, "mean_born_charges_e": {"Ca": 2.36, "N": -2.06, "O": -1.73, "Si": 3.21}}, "run_times": ["r²SCAN+rVV10 relaxation, perturbation theory with a field and Allen–Feldman sums in our DFT code (102 atoms): 418 s on 16 vCPUs (AMD EPYC)."]}